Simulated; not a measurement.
{"formula": "Gd2CuO4", "space_group": "Cmce", "property": "altermagnetism and spin splitting", "method": {"name": "r²SCAN", "program": "dft", "known_error": "Its classing of a given order agreed with a second analysis for all 137 antiferromagnets in our tests, and r²SCAN overstated the largest splitting by 40% in the one metal that we set against photoemission (Yang et al., arXiv:2405.12575)."}, "notes": ["In the calculated order, spins are opposed in all of the Gd–Gd pairs at 3.62 Å and in none at 3.88 Å. The real crystal's pattern can be another.", "A mean splitting is over a k-mesh with points where symmetry allows no splitting, which in our tests made it typically 5% too low, and can hide most of a small one.", "The search can miss an order that alternates from cell to cell, which would be no altermagnet. In our tests on 166 altermagnets that such a search had put below all other sorts of order, a missed one cut that lead by over 25% in a quarter of them, and lay below the altermagnet in two.", "The remaining notes are on the crystal's structure and ground state.", "r²SCAN can choose the wrong magnetic order, or give one to a crystal that really has none."], "caution": "The crystal's structure or ground state is in some doubt; see the notes after the results.", "structure": {"cell": {"a": 11.949, "b": 5.494, "c": 5.493}, "sites": [["Gd", "8d", 0.3487, 0, 0], ["Cu", "4a", 0, 0, 0], ["O", "8e", 0.25, 0.2428, 0.25], ["O", "8f", 0, 0.2193, 0.7198]], "relaxed_in": "r²SCAN", "starting_structure": "a calculated one from the Open Quantum Materials Database"}, "values": {"is_altermagnet": true, "largest_spin_moment_within_a_sphere_μB": 6.84, "wave_type": "d", "mean_splitting_in_the_top_1_eV_of_filled_states_eV": 0.007, "mean_splitting_in_the_bottom_1_eV_of_empty_states_eV": 0.003, "largest_splitting_in_those_filled_states_eV": 0.051, "is_clearly_below_other_sorts_of_order": true, "best_other_order_less_best_altermagnet_meV_per_magnetic_atom": 1.7}, "ground_state": {"method": "r²SCAN", "program": "dft", "energy_above_hull_meV_per_atom": 0, "magnetic_order": "antiferromagnetic"}, "notes_on_the_results": {"notes": ["It is an altermagnet, of d-wave type. No translation or inversion takes one spin's atoms to the other's, but a twofold rotation does. So the two spins' bands are split, with a sign that changes across two surfaces through Γ. Of the orders that were searched, the best that isn't an altermagnet lies 1.7 meV per Gd higher. That compares the best order of each sort on the structure and k-points of the search's rougher runs, and so leaves out what each gains by relaxing.", "The splittings leave out spin–orbit coupling, and are between each band and the same band of the other spin at its k-point. The largest splitting found in the top 1 eV of the filled states is 0.051 eV, between −0.89 and −0.84 eV from the valence top, at a point near k = (0.83, 0.4, 0.1). Bands are paired in order of energy, which understates a splitting where they cross. Here k is in the reciprocal axes of the conventional cell.", "The remaining notes are on the crystal's structure and ground state.", "Without a U, the gap in r²SCAN of a compound with moments on an open d shell can be several times too narrow."]}}